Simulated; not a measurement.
{"formula": "ZnS", "space_group": "F-43m", "property": "a dopant's or impurity's charge states, levels and formation energy", "of": {"defect": "interstitial Pd"}, "series": ["Guests between the atoms in ZnS (F-43m)", "Pd between the atoms in different crystals"], "results": {"r²SCAN": {"method": {"name": "r²SCAN supercell at one k-point, searched from several starting structures in PBEsol, corrected for its size, and set against HSE06's band edges, with the energies of the states that are stable or nearly so from a larger supercell of 128 atoms", "program": "VASP 6.6.1 for the supercells and the alignment of the band edges, and our DFT code for the host's permittivities, gap in HSE06 and competing phases, with our own scripts for the search, the relaxations and the size correction", "known_error": "As it's run here, against 10 measured levels of interstitials (all in Si or Ge), this method was 0.08 eV off on average, or 7% of the gap (18% at worst), where guessing mid-gap is 27% off. Any that it didn't find in the gap (2) count as at its edge. That passed our mark. As it's run here, against 33 measured levels of 4d and 5d metals on a site (21 in Si or Ge), this method was 0.18 eV off on average, or 14% of the gap (35% at worst), and mostly too high, where guessing mid-gap is 26% off. Any that it didn't find in the gap (5) count as at its edge. That passed our mark. The tests of the method as it's run here weren't blind: the calculation, and our rules for which values count, were refined after results on those cases had been seen, though nothing was fitted to them. Formation energies were checked only for 8 interstitial 3d metals in Si, and were 0.43 eV (16%) from measured ones on average, and mostly too low.", "formation_energies": "They are VASP's, all lowered by 0.05 eV, which is our DFT code's difference from it on single points at a charge of 0, each with its own elements. That is because VASP's PAW files here are lighter."}, "values": {"host_band_gap_in_HSE06_eV": 3.38, "stable_charges": [2, 1, 0], "further_charges_may_be_stable": true, "transition_levels": [{"charges": "+2/+1", "above_valence_band_eV": 0.25, "below_conduction_band_eV": 3.13}, {"charges": "+1/0", "above_valence_band_eV": 0.93, "below_conduction_band_eV": 2.45}], "formation_energy_with_fermi_level_at_valence_band_top_eV": {"+2": 0.9, "+1": 1.14, "0": 2.07}, "formation_energy_with_fermi_level_in_mid_gap_eV": 2.07, "growth_for_these_energies": {"favours_the_defect": "most", "chemical_potentials_from_elements_at_0_K_eV": {"Pd": -0.14}, "in_equilibrium_with": ["solid PdS from the Materials Project", "solid Pd₂Zn from the Materials Project"]}, "unpaired_electrons": {"+2": 0, "+1": 1, "0": 0}, "capture_of_a_carrier": {"charge_before": 1, "captures": "electron", "zero_phonon_line_eV": 2.45, "relaxation_energy_eV": 0.84, "mean_phonon_energy_meV": null, "huang_rhys_factor": null, "classical_barrier_to_nonradiative_capture_eV": null, "emission_peak_if_radiative_eV": 1.61, "emission_width_at_300_K_eV": null}}, "bader_charges": {"method": "Bader's partition of r²SCAN's density in our DFT code, on VASP's structures and spins, in units of e. They are usually much smaller than formal charges.", "by_the_cell's_charge": {"+2": {"guest": 0.3, "nearest_neighbours": [{"element": "Zn", "count": 4, "mean_charge": 0.97, "in_the_perfect_crystal": 0.97}, {"element": "S", "count": 6, "mean_charge": -0.87, "in_the_perfect_crystal": -0.97}]}, "+1": {"guest": 0.21, "nearest_neighbours": [{"element": "Zn", "count": 4, "mean_charge": 0.96, "in_the_perfect_crystal": 0.97}, {"element": "S", "count": 6, "mean_charge": -0.92, "in_the_perfect_crystal": -0.97}]}, "0": {"guest": -0.11, "nearest_neighbours": [{"element": "Zn", "count": 5, "mean_charge": 0.96, "in_the_perfect_crystal": 0.97}, {"element": "S", "count": 4, "mean_charge": -0.95, "in_the_perfect_crystal": -0.97}]}}}, "second_code": {"method": "Our DFT code repeated the stable states in r²SCAN as single points on VASP's structures and spins, with its own PAW files and its own energies of the elements. It then searched each for a lower electronic state, with the spin free and the atoms held. The structures, the band edges, any change in a larger supercell and any hydrogen-like estimate are taken from the first calculation, so those aren't checked.", "levels_above_valence_band": {"(+2/+1)": {"VASP_eV": 0.25, "dft_eV": 0.24, "difference_as_percent_of_the_gap": -0.2}, "(+1/0)": {"VASP_eV": 0.93, "dft_eV": 0.94, "difference_as_percent_of_the_gap": 0.4}}, "formation_energy_from_the_elements_in_mid_gap": {"VASP_eV": 1.98, "dft_eV": 1.93, "difference_as_percent": -2.4}, "search_by_charge": {"+2": "It found no state more than 0.05 eV lower.", "+1": "It found no state more than 0.05 eV lower.", "0": "It found no state more than 0.05 eV lower."}}, "g0w0": {"method": "Our DFT code ran G₀W₀ from r²SCAN, without spin–orbit coupling, on the host's own cell, with a k-mesh of 4×4×4, and on the defect's closed shells, with the supercell's 54 sites and one k-point. A closed shell's quasiparticle gives the level with the atoms held, and our own code corrects that for the cell's size, taking its charge as a point. VASP's energy of the relaxation that follows is added where an electron leaves, and subtracted where one arrives. A level that takes several electrons at once is the mean of its steps. These levels weren't converged in the cell's size or checked against measurements, and a d or f level can depend strongly on the functional from which G₀W₀ starts.", "host's_gap_eV": 3.76, "levels": {"(+2/+1)": {"r²SCAN's_level_as_percent_of_HSE06's_gap": 7, "G₀W₀'s_level_above_its_valence_band_eV": 0.35, "as_percent_of_its_gap": 9, "steps": [{"from_charge": 2, "to_charge": 1, "G₀W₀'s_level_with_the_atoms_held_eV": 0.75, "r²SCAN's_relaxation_energy_eV": 0.4, "change_in_a_larger_supercell_eV": -0.01}]}, "(+1/0)": {"r²SCAN's_level_as_percent_of_HSE06's_gap": 27, "G₀W₀'s_level_above_its_valence_band_eV": 1.09, "as_percent_of_its_gap": 29, "steps": [{"from_charge": 0, "to_charge": 1, "G₀W₀'s_level_with_the_atoms_held_eV": 0.63, "r²SCAN's_relaxation_energy_eV": 0.49, "change_in_a_larger_supercell_eV": -0.04}]}}}}, "HSE06": {"method": {"name": "HSE06 supercell at one k-point, with the atoms relaxed from where r²SCAN left them after a search in PBEsol, and corrected for its size, with r²SCAN's changes of energy in a larger supercell of 128 atoms", "program": "Our DFT code, after the semilocal runs in VASP 6.6.1, with our own scripts for the search, the relaxations and the size correction", "known_error": "As it's run here, against 9 measured levels of interstitials (all in Si or Ge), this method was 0.13 eV off on average, or 12% of the gap (28% at worst), where guessing mid-gap is 26% off. Any that it didn't find in the gap (2) count as at its edge. That missed our pass mark, since it lacked over a fifth of the levels. It gave no value for 1 more. As it's run here, against 33 measured levels of 4d and 5d metals on a site (21 in Si or Ge), this method was 0.12 eV off on average, or 10% of the gap (32% at worst), and mostly too high, where guessing mid-gap is 26% off. Any that it didn't find in the gap (6) count as at its edge. That passed our mark. The tests of the method as it's run here weren't blind: the calculation, and our rules for which values count, were refined after results on those cases had been seen, though nothing was fitted to them."}, "values": {"host_band_gap_eV": 3.38, "stable_charges": [2, 1, 0], "further_charges_may_be_stable": true, "transition_levels": [{"charges": "+2/+1", "above_valence_band_eV": 0.11, "below_conduction_band_eV": 3.27}, {"charges": "+1/0", "above_valence_band_eV": 0.92, "below_conduction_band_eV": 2.45}], "capture_of_a_carrier": {"charge_before": 1, "captures": "electron", "zero_phonon_line_eV": 2.45, "relaxation_energy_eV": 0.91, "mean_phonon_energy_meV": null, "huang_rhys_factor": null, "classical_barrier_to_nonradiative_capture_eV": null, "emission_peak_if_radiative_eV": 1.54, "emission_width_at_300_K_eV": null}}}, "DD-RSH-CAM": {"method": {"name": "DD-RSH-CAM supercell at one k-point, with the atoms relaxed from where r²SCAN left them after a search in PBEsol, and corrected for its size, with r²SCAN's changes of energy in a larger supercell of 128 atoms", "program": "Our DFT code, after the semilocal runs in VASP 6.6.1, with our own scripts for the search, the relaxations and the size correction", "known_error": "As it's run here, against 9 measured levels of interstitials (all in Si or Ge), this method was 0.23 eV off on average, or 20% of the gap (54% at worst), and mostly too high, where guessing mid-gap is 26% off. Any that it didn't find in the gap (2) count as at its edge. That missed our pass mark, since it lacked over a fifth of the levels. It gave no value for 1 more. As it's run here, against 31 measured levels of 4d and 5d metals on a site (21 in Si or Ge), this method was 0.17 eV off on average, or 13% of the gap (32% at worst), and mostly too high, where guessing mid-gap is 25% off. Any that it didn't find in the gap (6) count as at its edge. That passed our mark. It gave no value for 2 more. The tests of the method as it's run here weren't blind: the calculation, and our rules for which values count, were refined after results on those cases had been seen, though nothing was fitted to them."}, "values": {"host_band_gap_eV": 4.09, "stable_charges": [2, 1, 0], "further_charges_may_be_stable": true, "transition_levels": [{"charges": "+2/+1", "above_valence_band_eV": 0.32, "below_conduction_band_eV": 3.77}, {"charges": "+1/0", "above_valence_band_eV": 1.51, "below_conduction_band_eV": 2.59}], "capture_of_a_carrier": {"charge_before": 1, "captures": "electron", "zero_phonon_line_eV": 2.59, "relaxation_energy_eV": 0.86, "mean_phonon_energy_meV": null, "huang_rhys_factor": null, "classical_barrier_to_nonradiative_capture_eV": null, "emission_peak_if_radiative_eV": 1.73, "emission_width_at_300_K_eV": null}}}}, "agreement": "The functionals r²SCAN, HSE06 and DD-RSH-CAM agree that this defect can turn positive (a donor level), and that it is stable at a charge of +2, +1 and 0. A level counts here however deep it is, and needn't dope the crystal. Further charges may be stable in each. Of the levels that can be compared, (+1/0) differs most: r²SCAN, HSE06 and DD-RSH-CAM put it 28%, 27% and 37% of the way up their gaps, and differ by 10% of the gap. These results aren't independent: the hybrids start from r²SCAN's structures and spins, or from each other's, and try no other charge, and r²SCAN takes HSE06's band edges.", "formation_energy_from_the_elements_in_mid_gap": {"about": "The guest comes from its element at 0 K, and any atom that it replaces returns to its own, so no compound limits their chemical potentials. The Fermi level is in the middle of HSE06's gap, and each method has its own lowest charge there. The elements have r²SCAN's structures and magnetic orders in each method, but for weak moments and moves worth under 0.05 eV, and any change that r²SCAN found in a larger supercell is added in each. Unless it's noted otherwise, the r²SCAN and rev-vdW-DF2 values are VASP's, shifted by our DFT code's difference from it on single points in r²SCAN. The HSE06 value comes from the same code and supercells as its levels, with no dispersion forces. The rev-vdW-DF2 value comes from single points in VASP on r²SCAN's structures and spins, at each charge within 0.5 eV of the lowest in r²SCAN. HSE06's and rev-vdW-DF2's formation energies haven't been checked against measurements. HSE06's value rests on elemental Pd, and a hybrid is poorly suited to a metal with partly filled d bands.", "r²SCAN": {"program": "VASP, shifted towards our DFT code", "charge": 0, "energy_eV": 1.93}, "HSE06": {"program": "our DFT code", "charge": 0, "energy_eV": 1.63, "by_charge_with_fermi_level_at_valence_band_top_eV": {"+2": 0.59, "+1": 0.7, "0": 1.63}}, "rev-vdW-DF2": {"program": "VASP, shifted towards our DFT code", "charge": 0, "energy_eV": 1.96}, "agreement": {"on_the_sign": "they agree", "spread_eV": 0.33, "spread_as_percent_of_the_mean_size": 18}}, "explaining_quantities": {"about": "These are for the first supercell, and the charges that came out stable, except those whose energy is only an estimate. Each functional relaxes from the last one's structure, and stops once it's predicted to gain under 8 meV more (16 in r²SCAN, after its first step), so distances may be a few hundredths of an Å off its own minimum, or still the last one's. One k-point can split bonds that should be equal, by as much as 6% for a soft centre in a narrow gap, and so a splitting of that size doesn't show a real distortion. A guest's move off its site may be false too. Orbitals are Kohn–Sham ones at the supercell's one k-point, which misses the band edges, and count from that functional's own valence-band top with no correction for the cell's charge, so they aren't transition levels. The nearest atoms needn't all be bonded.", "host_band_edges_on_r²SCAN's_structure_with_the_mean_potentials_aligned": {"r²SCAN": {"valence_band_top_eV": 0.0, "conduction_band_bottom_eV": 2.7}, "HSE06": {"valence_band_top_eV": -0.45, "conduction_band_bottom_eV": 2.92}}, "host_static_permittivity_in_r²SCAN_principal_values": [8.5, 8.5, 8.5], "r²SCAN": {"moments_and_shares": "within VASP's atomic spheres", "by_charge": {"+2": {"no_atom_moved_in_this_functional": true, "nearest_atoms_Å": {"S": [2.49, 2.49, 2.5, 2.5, 3.02, 3.03], "Zn": [2.57, 2.57, 2.58, 2.58]}, "largest_move_of_a_host_atom_Å": 0.37, "the_cell's_moment_μB": 0, "highest_filled_orbital": {"eV": -0.24, "percent_on_the_guest": 3}, "lowest_empty_orbital": {"eV": 0.51, "percent_on_the_guest": 46}}, "+1": {"no_atom_moved_in_this_functional": true, "nearest_atoms_Å": {"Zn": [2.53, 2.53, 2.53, 2.53], "S": [2.6, 2.6, 2.61, 2.61, 2.91, 2.93]}, "largest_move_of_a_host_atom_Å": 0.27, "the_cell's_moment_μB": 1, "moment_on_the_guest_μB": 0.54, "highest_filled_orbital": {"eV": 0.29, "percent_on_the_guest": 57}, "lowest_empty_orbital": {"eV": 1.09, "percent_on_the_guest": 62}}, "0": {"no_atom_moved_in_this_functional": true, "nearest_atoms_Å": {"S": [2.38, 2.41, 2.52, 2.62], "Zn": [2.52, 2.63, 2.67, 2.76, 2.81, 2.96]}, "largest_move_of_a_host_atom_Å": 0.2, "the_cell's_moment_μB": 0, "highest_filled_orbital": {"eV": 0.54, "percent_on_the_guest": 54}, "lowest_empty_orbital": {"eV": 3.51, "percent_on_the_guest": 6}}}}, "HSE06": {"moments_and_shares": "Hirshfeld's and Voronoi's, in our DFT code", "by_charge": {"+2": {"nearest_atoms_Å": {"S": [2.46, 2.47, 2.47, 2.47, 3.02, 3.02], "Zn": [2.59, 2.59, 2.6, 2.6]}, "largest_move_of_a_host_atom_Å": 0.39, "the_cell's_moment_μB": 0, "highest_filled_orbital": {"eV": -0.25, "percent_on_the_guest": 1}, "lowest_empty_orbital": {"eV": 1.32, "percent_on_the_guest": 37}}, "+1": {"nearest_atoms_Å": {"Zn": [2.55, 2.55, 2.56, 2.55], "S": [2.59, 2.59, 2.6, 2.6, 2.89, 2.9]}, "largest_move_of_a_host_atom_Å": 0.28, "the_cell's_moment_μB": 1, "moment_on_the_guest_μB": 0.58, "highest_filled_orbital": {"eV": 0.17, "percent_on_the_guest": 24}, "lowest_empty_orbital": {"eV": 2.11, "percent_on_the_guest": 54}}, "0": {"nearest_atoms_Å": {"S": [2.39, 2.41, 2.51, 2.62], "Zn": [2.52, 2.64, 2.68, 2.77, 2.81, 2.96]}, "largest_move_of_a_host_atom_Å": 0.2, "the_cell's_moment_μB": 0, "highest_filled_orbital": {"eV": 0.49, "percent_on_the_guest": 38}, "lowest_empty_orbital": {"eV": 4.25, "percent_on_the_guest": 4}}}}, "DD-RSH-CAM": {"moments_and_shares": "Hirshfeld's and Voronoi's, in our DFT code", "by_charge": {"+2": {"nearest_atoms_Å": {"S": [2.45, 2.45, 2.45, 2.46, 3.02, 3.03], "Zn": [2.6, 2.6, 2.6, 2.6]}, "largest_move_of_a_host_atom_Å": 0.39, "the_cell's_moment_μB": 0, "highest_filled_orbital": {"eV": -0.26, "percent_on_the_guest": 1}, "lowest_empty_orbital": {"eV": 2.11, "percent_on_the_guest": 38}}, "+1": {"nearest_atoms_Å": {"Zn": [2.55, 2.55, 2.55, 2.55], "S": [2.6, 2.6, 2.6, 2.6, 2.88, 2.9]}, "largest_move_of_a_host_atom_Å": 0.27, "the_cell's_moment_μB": 1, "moment_on_the_guest_μB": 0.66, "highest_filled_orbital": {"eV": 0.05, "percent_on_the_guest": 30}, "lowest_empty_orbital": {"eV": 3.28, "percent_on_the_guest": 58}}, "0": {"nearest_atoms_Å": {"S": [2.39, 2.41, 2.51, 2.61], "Zn": [2.52, 2.64, 2.68, 2.76, 2.8, 2.95]}, "largest_move_of_a_host_atom_Å": 0.19, "the_cell's_moment_μB": 0, "highest_filled_orbital": {"eV": 0.47, "percent_on_the_guest": 35}, "lowest_empty_orbital": {"eV": 5.01, "percent_on_the_guest": 4}}}}}, "structure": {"host": {"relaxed_in": "r²SCAN", "relaxed_by": "our DFT code", "cell": {"a": 5.39}, "sites": [["Zn", "4a", 0, 0, 0], ["S", "4c", 0.25, 0.25, 0.25]], "starting_structure": "a measured one from the Crystallography Open Database"}, "defect_in_r²SCAN": {"supercell_vectors_Å": [[-8.085, 0.0, 8.085], [0.0, 8.085, 8.085], [-8.085, 8.085, 0.0]], "the_16_nearest_atoms_from_the_guest_by_charge_Å": {"+2": [["S", -2.49, -0.02, 0.02], ["S", 2.49, -0.01, -0.02], ["S", -0.02, -0.01, 2.5], ["S", 0.02, -0.02, -2.5], ["Zn", -1.35, 1.71, -1.37], ["Zn", 1.35, 1.71, 1.36], ["Zn", -1.37, -1.7, 1.38], ["Zn", 1.37, -1.71, -1.37], ["S", 0.0, -3.02, 0.01], ["S", 0.0, 3.03, -0.01], ["Zn", 3.94, -1.33, 1.38], ["Zn", -3.94, -1.33, -1.39], ["Zn", 1.39, -1.33, 3.95], ["Zn", -1.39, -1.33, -3.96], ["Zn", -3.96, 1.35, 1.4], ["Zn", -1.39, 1.35, 3.97]], "+1": [["Zn", 1.38, 1.6, 1.38], ["Zn", -1.38, 1.59, -1.39], ["Zn", -1.39, -1.6, 1.39], ["Zn", 1.38, -1.6, -1.39], ["S", -2.6, -0.02, 0.01], ["S", 2.6, -0.01, -0.01], ["S", 0.0, -0.01, 2.61], ["S", 0.01, -0.02, -2.61], ["S", 0.0, 2.91, -0.01], ["S", 0.0, -2.93, 0.0], ["Zn", 3.98, -1.34, 1.37], ["Zn", -3.99, -1.34, -1.37], ["Zn", -3.99, 1.33, 1.37], ["Zn", 3.99, 1.33, -1.37], ["Zn", 1.37, -1.34, 3.99], ["Zn", -1.37, 1.33, 4.0]], "0": [["S", 1.37, -1.19, 1.54], ["S", -1.57, -1.17, -1.41], ["S", 1.3, 1.67, -1.36], ["Zn", -0.08, -2.52, 0.06], ["S", -1.47, 1.63, 1.43], ["Zn", 2.62, 0.23, 0.04], ["Zn", -0.09, 0.23, -2.66], ["Zn", -0.09, 0.22, 2.75], ["Zn", -2.8, 0.23, 0.04], ["Zn", -0.09, 2.96, 0.04], ["S", 1.26, -3.82, -1.3], ["S", 3.95, -1.12, -1.3], ["S", -1.45, -3.82, 1.4], ["S", 1.26, -1.12, -3.99], ["Zn", 2.6, -2.47, -2.65], ["S", 3.95, 1.58, 1.4]]}}}, "notes": {"on all the methods": ["Charges from +4 to 0 were calculated, in a supercell of 54 atoms whose images lie 11.4 Å apart. There, at one mean-value k-point, away from Γ, VASP relaxed 97 defect structures with PBEsol, and then, with r²SCAN, the best at each charge that the defect held. A relaxation stops, often at its first step in the second functional, once it is predicted to gain under 4 meV more in the first or 8 meV in the second (16 after its first step), and that gain is counted. One that runs out of steps may have up to 50 meV left. The size correction (after Kumagai and Oba) uses a static permittivity of 8.5. Of the structures in PBEsol, 72 began from random places, at charges of +2, +1 and 0. An earlier best structure at each such charge was also relaxed further in PBEsol, towards a tolerance of 0.2 meV. Where PBEsol left other forms near the best there, the lowest few were relaxed in r²SCAN too. Last, four in PBEsol began from the best structure of a nearby charge. That stage found no clearly lower state that is counted. Since the first supercell's size can decide between close structures, one more of them, at a charge of +1, was relaxed in r²SCAN in a larger one too. No clearly lower state came of that.", "Only its likeliest places and some random ones were calculated, so a lower one may have been missed.", "A guest that takes a host atom's site, and leaves that atom between the others, can count as this defect too, but the search often misses such forms. The values aren't compared with those of the two as separate defects, which may cost less.", "Only the nearest neighbours are listed, so longer bonds may be left out.", "Every value leaves out spin–orbit coupling, which in r²SCAN narrows the host's gap by 0.02 eV (1%).", "The host was relaxed with its symmetry kept. On a coarser k-mesh that both codes took, VASP's gap with the supercell's PAW files differs from our DFT code's in HSE06 by −0.023 eV (−0.7%), and in DD-RSH-CAM by −0.018 eV (−0.4%).", "DD-RSH-CAM's share of exact exchange comes from the electronic permittivity in r²SCAN, and wasn't made self-consistent. Fitted to the screening in the random-phase approximation on r²SCAN's bands, its inverse range is 1.30 Å⁻¹.", "The search can still miss a lower structure. In 91 settled defects of a random sample, twelve further random starting structures at each charge that they held lowered the least energy at some Fermi level by over 0.1 eV in 11, in r²SCAN's first supercell. The median of those falls was 0.4 eV (17% of the gap), and the largest 1.9 eV. Counting unstable charges too, 27 of 424 states fell by over 0.1 eV. This record's search had one more round than was tested there, and how often that still misses a structure wasn't measured.", "To scale any error here, 0.1 eV is 3% of this crystal's gap in HSE06. The tests and other runs of ours that the methods' notes cite mostly used earlier builds of the programs."], "on r²SCAN": ["Aligned by the mean electrostatic potential, HSE06's valence-band top lies 0.45 eV below r²SCAN's, and its conduction-band bottom 0.22 eV above r²SCAN's, whose gap is 2.70 eV with the supercell's settings. Unless it is said below, a deep level stays put while those edges move, so its depth changes by that edge's shift.", "With r²SCAN, VASP also relaxed the states that are stable or nearly so in a larger supercell, of 128 atoms whose images lie 15.2 Å apart, and corrected them likewise. That changed their energies by +0.01 eV at +2, +0.01 eV at +1 and −0.04 eV at 0. The results include those changes, while the structures and the relaxation that follows a capture are the first cell's. Any other charge takes the change of the nearest one that was repeated. Counting from the valence-band top, the first cell alone gave (+2/+1) at 0.25 eV; (+1/0) at 0.97 eV.", "At a charge of +2, it has 6 S at 2.49 to 3.03 Å and 4 Zn at 2.58 Å. At a charge of +1, with one unpaired electron and 61% of the atoms' spin on one Pd, it has 4 Zn at 2.53 Å and 6 S at 2.60 to 2.93 Å. At a charge of 0, it has 4 S at 2.38 to 2.62 Å and 5 Zn at 2.52 to 2.81 Å.", "From its element at 0 K, whatever else that would form, it costs 0.14 eV less.", "At a charge of +1 the defect can capture an electron from the conduction-band bottom, which frees 2.45 eV. The atoms then rearrange, by 22.3 amu^½ Å in mass-weighted distance, and give 0.84 eV to phonons, so the emission peaks at 1.61 eV. Of that relaxation, 0.13 eV is the correction for the cell's size, mostly for the ions' polarisation beyond it. The motion and its forces are only those within the cell. An atom moves by 1.5 Å or more, even to the nearest copy of the final structure. Any error in HSE06's gap passes into these energies. So this capture's relaxation probably includes a step from one well to another, which one pair of parabolas doesn't describe, and no phonon energy, Huang–Rhys factor, barrier or width is given. This isn't the light of a transition within Pd's own d or f shells, which wasn't calculated. In our tests of an earlier version of this method in GaN, emission peaks were 0.15 to 0.9 eV too low, or 4 to 26% of its gap.", "Where Pd has a partly filled d or f shell, its levels are less sure, since r²SCAN misplaces such a shell. No run was made at a negative charge, since the search stops where PBEsol shows no level of the defect's own for more electrons, so such a state isn't ruled out. That near the valence-band top, and at so high a charge, (+2/+1) may not lie in the gap at all, given the error of the correction for the cell's size.", "With the Fermi level at the valence-band top, the formation energy is 3.01 eV at a charge of +4. By these runs that charge is never stable, and in a larger cell the defect may not keep it.", "The level (+2/+1) lies inside r²SCAN's own valence band, and would leave the gap if it moved with that edge to HSE06's. HSE06 often makes so wide a gap too narrow, by a few tenths of an eV or, in the widest, by over 2 eV, so levels may lie further from one edge or both than is given, and one just inside the true gap may be missed. The edges' error also passes into the formation energies of charged states, and of those with a shallow or localised carrier.", "The chemical potentials rest on energies at 0 K in r²SCAN, by our DFT code, of the elements, the host and any competing phases, each relaxed within its symmetry and searched for lower magnetic states in small cells. Those phases were picked from lists of known and predicted crystals by earlier calculations and learned potentials' estimates, so one may have been missed. Unmeasured cells that seem to be only the host with a little of the guest weren't counted."], "on HSE06": ["Our DFT code then relaxed the perfect cell and five of the defect's structures in HSE06, on the same lattice. The perfect cell's atoms hardly moved. The valence-band top is the perfect cell's highest level, moved by HSE06's step from its k-point to the true top, and the gap of 3.4 eV is HSE06's by our DFT code.", "At each structure's end our DFT code searched for a lower electronic state, with the net spin free. The atoms were held in that search, so it can miss a state that is lower only once they have moved. For the states that count it found none more than 0.03 eV lower.", "With r²SCAN, VASP also relaxed the states that are stable or nearly so in a larger supercell, of 128 atoms whose images lie 15.2 Å apart, and corrected them likewise. That changed their energies by +0.01 eV at +2, +0.01 eV at +1 and −0.04 eV at 0. HSE06 wasn't run in that cell, and its energies at those charges are given the same changes. Any other charge takes the change of the nearest one that was repeated.", "As the Fermi level rises through the gap, the defect's charge goes from +2 to +1, then 0. (+2/+1) lies 0.11 eV above the valence-band top and 3.27 eV below the conduction-band bottom. (+1/0) lies 0.92 eV above the valence-band top and 2.45 eV below the conduction-band bottom. No negative state was found to be stable in the gap.", "Counting from the valence-band top, the study from r²SCAN's energies, in the same gap, has (+2/+1) at 0.25 eV; (+1/0) at 0.93 eV.", "At a charge of +2, it has 4 S at 2.47 Å and 4 Zn at 2.60 Å. At a charge of +1, with one unpaired electron and 57% of the atoms' spin on one Pd, it has 4 Zn at 2.55 Å and 6 S at 2.59 to 2.90 Å. At a charge of 0, it has 4 S at 2.39 to 2.62 Å and 5 Zn at 2.52 to 2.81 Å.", "The defect's own relaxation in HSE06 gained 0.13 eV at +4, 0.02 eV at +2, 0.01 eV at +1 and 0.01 eV at 0.", "At a charge of +1 the defect can capture an electron from the conduction-band bottom, which frees 2.45 eV. The atoms then rearrange, by 22.4 amu^½ Å in mass-weighted distance, and give 0.91 eV to phonons, so the emission peaks at 1.54 eV. Of that relaxation, 0.13 eV is the correction for the cell's size, mostly for the ions' polarisation beyond it. The motion and its forces are only those within the cell. An atom moves by 1.5 Å or more, even to the nearest copy of the final structure. Any error in HSE06's gap passes into these energies. So this capture's relaxation probably includes a step from one well to another, which one pair of parabolas doesn't describe, and no phonon energy, Huang–Rhys factor, barrier or width is given. This isn't the light of a transition within Pd's own d or f shells, which wasn't calculated. This hybrid's light, as it's calculated here, wasn't checked against measurement.", "Where Pd has a partly filled d or f shell, its levels are less sure, since its starting structures and spins come from semilocal functionals, and a hybrid too can misplace such a shell. No run was made at a negative charge, since the search stops where PBEsol shows no level of the defect's own for more electrons, so such a state isn't ruled out. That near the valence-band top, and at so high a charge, (+2/+1) may not lie in the gap at all, given the error of the correction for the cell's size.", "HSE06 often makes so wide a gap too narrow, by a few tenths of an eV or, in the widest, by over 2 eV, so levels may lie further from one edge or both than is given, and one just inside the true gap may be missed."], "on DD-RSH-CAM": ["Our DFT code then relaxed the perfect cell and five of the defect's structures in DD-RSH-CAM, on the same lattice. The perfect cell's atoms hardly moved. The valence-band top is the perfect cell's highest level, moved by DD-RSH-CAM's step from its k-point to the true top, and the gap of 4.1 eV is DD-RSH-CAM's by our DFT code. DD-RSH-CAM's share of exact exchange falls from 100% at short range to 18% at long range, which is the inverse of the crystal's electronic permittivity, and is half way between at 0.4 Å.", "At each structure's end our DFT code searched for a lower electronic state, with the net spin free. The atoms were held in that search, so it can miss a state that is lower only once they have moved. For the states that count it found none more than 0.03 eV lower.", "With r²SCAN, VASP also relaxed the states that are stable or nearly so in a larger supercell, of 128 atoms whose images lie 15.2 Å apart, and corrected them likewise. That changed their energies by +0.01 eV at +2, +0.01 eV at +1 and −0.04 eV at 0. DD-RSH-CAM wasn't run in that cell, and its energies at those charges are given the same changes. Any other charge takes the change of the nearest one that was repeated.", "As the Fermi level rises through the gap, the defect's charge goes from +2 to +1, then 0. (+2/+1) lies 0.32 eV above the valence-band top and 3.77 eV below the conduction-band bottom. (+1/0) lies 1.51 eV above the valence-band top and 2.59 eV below the conduction-band bottom. No negative state was found to be stable in the gap.", "Counting from the valence-band top, the study from r²SCAN's energies, in HSE06's gap of 3.4 eV, has (+2/+1) at 0.25 eV; (+1/0) at 0.93 eV. That puts (+2/+1) 3.13 eV and (+1/0) 2.45 eV below HSE06's conduction-band bottom.", "At a charge of +2, it has 4 S at 2.45 Å and 4 Zn at 2.60 Å. At a charge of +1, with one unpaired electron and 64% of the atoms' spin on one Pd, it has 4 Zn at 2.55 Å and 6 S at 2.60 to 2.90 Å. At a charge of 0, it has 4 S at 2.39 to 2.61 Å and 5 Zn at 2.52 to 2.80 Å.", "The defect's own relaxation in DD-RSH-CAM gained 0.29 eV at +4, 0.06 eV at +2, 0.02 eV at +1 and 0.01 eV at 0.", "At a charge of +1 the defect can capture an electron from the conduction-band bottom, which frees 2.59 eV. The atoms then rearrange, by 22.4 amu^½ Å in mass-weighted distance, and give 0.86 eV to phonons, so the emission peaks at 1.73 eV. Of that relaxation, 0.14 eV is the correction for the cell's size, mostly for the ions' polarisation beyond it. The motion and its forces are only those within the cell. An atom moves by 1.5 Å or more, even to the nearest copy of the final structure. Any error in DD-RSH-CAM's gap passes into these energies. So this capture's relaxation probably includes a step from one well to another, which one pair of parabolas doesn't describe, and no phonon energy, Huang–Rhys factor, barrier or width is given. This isn't the light of a transition within Pd's own d or f shells, which wasn't calculated. This hybrid's light, as it's calculated here, wasn't checked against measurement.", "Where Pd has a partly filled d or f shell, its levels are less sure, since its starting structures and spins come from semilocal functionals, and a hybrid too can misplace such a shell. No run was made at a negative charge, since the search stops where PBEsol shows no level of the defect's own for more electrons, so such a state isn't ruled out."]}, "run_times": ["HSE06 single point, with a search for lower states, in our DFT code, 2 runs (54 to 55 atoms): 66 to 117 s each on 8 vCPUs (AMD EPYC).", "HSE06 relaxation, with a search for lower states, in our DFT code, 7 runs (54 to 55 atoms): 139 to 630 s each on 8 vCPUs (AMD EPYC, Intel Xeon).", "HSE06 band edges of the host in our DFT code (2 atoms): 5 s on 16 vCPUs (AMD EPYC).", "DD-RSH-CAM single point, with a search for lower states, in our DFT code, 2 runs (54 to 55 atoms): 124 to 439 s each on 8 vCPUs (Intel Xeon).", "DD-RSH-CAM relaxation, with a search for lower states, in our DFT code, 7 runs (54 to 55 atoms): 151 to 1,144 s each on 8 vCPUs (AMD EPYC, Intel Xeon).", "DD-RSH-CAM band edges of the host in our DFT code (2 atoms): 7 s on 16 vCPUs (AMD EPYC).", "HSE06 single point of a reference in our DFT code (1 atoms): 12 s on 8 vCPUs (AMD EPYC).", "r²SCAN single point, with a search for lower states, in our DFT code, 4 runs (54 to 55 atoms): 48 to 91 s each on 8 vCPUs (AMD EPYC, Intel Xeon).", "r²SCAN single point of a reference in our DFT code (1 atoms): 3 s on 8 vCPUs (AMD EPYC).", "G₀W₀ of the host in our DFT code (2 atoms): 15 s on 16 vCPUs (Intel Xeon).", "G₀W₀ of a doped supercell in our DFT code, 2 runs (55 atoms): 48 to 57 s each on 16 vCPUs (AMD EPYC)."]}